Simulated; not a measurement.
{"formula": "TiRh2Al3", "space_group": "P4/mmm", "property": "magnetic moments under pressure", "method": {"name": "r²SCAN, from cells of slightly less and more volume with the shape and atoms relaxed, at 0 K", "program": "dft", "known_error": "In our tests of r²SCAN on three strongly magnetic metals, the net moment's fall with pressure was within 12% of the measured one in two of them, but three times too small in YFe₂, and in 29 crystals whose d ln m/d ln V was 1 or more, another meta-GGA found no magnetic order in half, and typically differed by a factor of two in the rest."}, "caution": "The crystal's structure or ground state is in some doubt; see the notes after the results.", "structure": {"cell": {"a": 2.945, "c": 9.837}, "sites": [["Ti", "1a", 0, 0, 0], ["Rh", "2g", 0, 0, 0.3465], ["Al", "1d", 0.5, 0.5, 0.5], ["Al", "2h", 0.5, 0.5, 0.1937]], "relaxed_in": "r²SCAN", "starting_structure": "a calculated one from the Alexandria database"}, "values": {"log_moment_slope_with_log_volume": 6.13, "hydrostatic_bulk_modulus_GPa": 160}, "ground_state": {"method": "r²SCAN", "program": "dft", "energy_above_hull_meV_per_atom": 46, "magnetic_order": "antiferromagnetic"}, "notes_on_the_results": {"notes": ["With 2% less and more volume (steps of 0.02 in ln V), and the shape and atoms relaxed, in the same magnetic order, the pressure changes by +3.34 and −3.05 GPa, which is a bulk modulus of 160 GPa. Each 1% of volume changes a by 0.26% and c by 0.48%.", "The integral of the spin density's size, which is 0.13 μB per atom, changes by −12.59% when squeezed and by +11.93% when stretched, so d ln m/d ln V is 6.13.", "The remaining notes are on the crystal's structure and ground state.", "Only some starts reach its moments, and DFT often gives such a metal moments that the real one lacks, so this one's may not be real."]}, "run_times": {"this_property": ["r²SCAN relaxation in a fixed cell, 7 runs (12 atoms, 576 k-points, spin-polarised): from 12 s (1 step) to 26 s (2 steps) on 16 vCPUs, summing to 2.2 min."]}}